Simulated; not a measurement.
{"formula": "ZrTi6Mo2", "space_group": "P-3m1", "property": "magnetic ordering temperature, exchange couplings and magnons", "method": {"name": "r²SCAN linear response, with a classical Monte Carlo", "program": "The DFT code and UppASD 6.0.2"}, "notes": ["The spins are turned slightly, with all the electrons free to relax, and the energy is mapped on E = −Σ J e·e over pairs of unit vectors, so a positive J favours parallel spins.", "The model leaves out anisotropy, which can hold a collinear order against a small gain.", "The Curie–Weiss temperature is much rougher than an ordering temperature, and can have the wrong sign where couplings compete.", "A coupling's neighbours are the number of such pairs that an atom of its first site has, on average.", "An element's sites are numbered as they come in the structure."], "caution": "Some of these results are doubtful; see the notes after them.", "values": {"curie_temperature_K": null, "mean_field_temperature_K": null, "curie_weiss_temperature_K": 140, "model_keeps_the_order": false, "magnon_bandwidth_meV": null, "mean_spins_with_what_they_induce_μB": {"Ti1": 0.33, "Ti3": 0.54}, "chief_couplings": [{"pair": "Ti1–Ti1", "distance_Å": 2.69, "neighbours": 1, "J_meV": 10.1}, {"pair": "Ti1–Ti1", "distance_Å": 4.6, "neighbours": 6, "J_meV": 7.0}, {"pair": "Ti1–Ti3", "distance_Å": 2.83, "neighbours": 3, "J_meV": 1.5}, {"pair": "Ti1–Ti3", "distance_Å": 4.52, "neighbours": 3, "J_meV": 6.6}, {"pair": "Ti1–Ti3", "distance_Å": 5.53, "neighbours": 3, "J_meV": 1.6}, {"pair": "Ti3–Ti3", "distance_Å": 4.6, "neighbours": 6, "J_meV": 2.3}, {"pair": "Ti3–Ti3", "distance_Å": 6.58, "neighbours": 3, "J_meV": 1.8}]}, "structure": {"cell": {"a": 4.604, "c": 8.512}, "sites": [["Zr", "1a", 0, 0, 0], ["Ti", "2c", 0, 0, 0.3419], ["Ti", "2d", "1/3", "2/3", 0.1579], ["Ti", "2d", "1/3", "2/3", 0.7718], ["Mo", "2d", "1/3", "2/3", 0.4549]], "relaxed_in": "r²SCAN", "starting_structure": "a calculated one from the Alexandria database"}, "ground_state": {"method": "r²SCAN", "program": "dft", "energy_above_hull_meV_per_atom": 80, "magnetic_order": "ferromagnetic", "kind_of_order_is_decided_in_this_method": false}, "notes_on_the_results": {"notes": ["In this calculation it is a metal. The moments on Zr (0.16 μB) and Ti2 (0.14 μB) count as induced, and not as spins. Induced moments are by Hirshfeld's partitioning.", "All of one atom's couplings add up to: Ti1 +60.6, Ti3 +30.4 meV. The model fades them out between 12 and 24 Å, and each sum is of the faded ones, though the chief couplings are given whole. Couplings that aren't listed change these sums markedly.", "Cooled in UppASD, the model ends in a spiral or canted state, 3.1 meV per spin below this order. That gain is 12.1% of the cooled state's energy. In that state the Ti1–Ti1 pairs at 2.69 Å that are parallel in this order have a mean cosine of −0.36, and the Ti1–Ti3 pairs at 2.83 Å that are parallel in this order have a mean cosine of −0.54.", "In a classical Monte Carlo (UppASD) the cooled state orders at 143 K, against 216 K in mean field. Since that state isn't the collinear order that was calculated, neither of its temperatures is given as a value. Couplings from small turns may not hold so far from the calculated order, so they suggest only that turning some spins would lower it. Moments this small change their size as they turn, which the model leaves out, so the temperatures may be wrong by a factor of two or more.", "The response is on a k-mesh of 726 points, with a smearing of 0.1 eV.", "A metal's distant couplings converge slowly. In our test on 142 metals of up to 16 atoms, by the force theorem, a k-mesh 1.5 times as fine, with the couplings faded out by 36 Å, changed the mean-field temperature by a median 1%. It changed those stiffnesses and magnon speeds that we would give as values by a median 3%, and one in ten by over 14%, and it reversed the order's stability against small turns in 9 of the metals.", "The remaining notes are on the crystal's structure and ground state.", "The magnetic order is undecided, since the lowest states are too close to rank with confidence. DFT often gives a metal weak moments that the real one lacks, so this one's may not be real."]}, "run_times": {"this_property": ["r²SCAN single point (9 atoms, 144 k-points, spin-polarised, light settings): 17 s on 4 vCPUs (Intel Xeon).", "r²SCAN single point with exchange couplings (9 atoms, 726 k-points, spin-polarised): 25 min on 16 vCPUs (Intel Xeon).", "UppASD, classical Heisenberg Monte Carlo temperature scan with the model's ground state (4 spins and 3,005 couplings per cell, supercells of some thousands of spins): 6.5 min on 4 vCPUs (AMD EPYC).", "Together these used 7.1 vCPU-hours."]}}